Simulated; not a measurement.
{"formula": "LiBaPuO5", "space_group": "C2/c", "property": "orbital make-up of the electronic states", "method": {"name": "r²SCAN+U (U = 1 eV on Pu), with Löwdin's projections of the states", "program": "dft", "known_error": "We haven't tested it with a U on an f shell, and without a U another choice of orbitals often changes a share by 10 to 60% of itself, and typically moves a centre by 0.1 eV, or by 0.3 for an early metal's d and 0.7 for a metal's p."}, "notes": ["The DFT code projects the states on free atoms' orbitals, made orthogonal by Löwdin's method, and our own script averages over energy, so counts and shares are approximate.", "A shell's centre is the mean energy of the middle 80% of its filled states, over all its element's atoms, and its marks are the means around their 10% and 90% points. Its count includes its share of the bonds, so a formally empty shell has one too.", "What a shell has below the lowest energy that is counted, as in the 2s bands of N, O and F, is left out, so its count can be short.", "Energies are from the valence-band top, and states are counted down to −12 eV, or −17 for Ba 5p. A shell may have gaps between its marks, so its centre is a mean and needn't be a level. Weight in a distant band can pull a mark far out, and the centre too.", "The U lowers the filled states of the shell that it acts on and raises the empty ones, so these figures depend on its size.", "In reality the 5f states of Pu are much changed by spin–orbit coupling and by correlation, which are left out, so their figures are only a rough guide.", "The shares of the highest filled and the lowest empty state are means over any states that are degenerate with them. Those within 0.3 eV can differ, since a flatter band nearby can outweigh that state.", "The rest of the states lies in shells that aren't named, such as most elements' outer s, or in no orbital, as between the atoms. Most metals' empty p shells aren't projected on, so their neighbours' counts and shares take in part of that weight.", "The empty d shell of Ba is projected on for the shares, and not for the counts.", "The d shells of Ba and Pu are wide enough to take in part of the neighbours' states, so their weight in the filled states can be too high.", "These states are calculated without spin–orbit coupling, which would split Ba 5p.", "The remaining notes are on the crystal's structure and ground state.", "With spin–orbit coupling a gap in r²SCAN+U is usually too narrow, so it needn't be nearer the real one than the gap without.", "r²SCAN+U can choose the wrong magnetic order, or give one to a crystal that really has none."], "caution": "The crystal's structure or ground state is in some doubt; see the notes after the results.", "structure": {"cell": {"a": 7.125, "b": 9.687, "c": 8.046, "beta": 113.52}, "sites": [["Li", "4e", 0, 0.3031, 0.25], ["Ba", "4e", 0, 0.6681, 0.25], ["Pu", "4a", 0, 0, 0], ["O", "4e", 0, 0.9346, 0.25], ["O", "8f", 0.0864, 0.1882, 0.0864], ["O", "8f", 0.2184, 0.4442, 0.4137]], "relaxed_in": "r²SCAN+U (U = 1 eV on Pu)", "starting_structure": "a calculated one from the Alexandria database"}, "values": {"filled_shells": {"Ba 5p": {"electrons_per_atom": 5.9, "centre_eV": -10.33, "lower_mark_eV": -10.5, "upper_mark_eV": -9.0}, "Pu 6d": {"electrons_per_atom": 1.7, "centre_eV": -3.18, "lower_mark_eV": -4.5, "upper_mark_eV": -2.2}, "Pu 5f": {"electrons_per_atom": 4.7, "centre_eV": -1.85, "lower_mark_eV": -3.0, "upper_mark_eV": -0.8}, "O 2p": {"electrons_per_atom": 4.7, "centre_eV": -2.03, "lower_mark_eV": -3.5, "upper_mark_eV": -0.5}}, "shares_within_0.3_eV_of_the_valence_band_top_percent": {"O 2p": 80, "Pu 5f": 10, "Ba 5d": 1, "the rest": 8}, "shares_within_0.3_eV_of_the_conduction_band_bottom_percent": {"Pu 5f": 78, "O 2p": 17, "Ba 5d": 1, "the rest": 3}, "shares_of_the_highest_filled_state_percent": {"O 2p": 79, "Pu 5f": 12, "the rest": 9}, "shares_of_the_lowest_empty_state_percent": {"Pu 5f": 84, "O 2p": 12, "Ba 5d": 1, "the rest": 3}}, "ground_state": {"method": "r²SCAN+U", "program": "dft", "energy_above_hull_meV_per_atom": 46, "magnetic_order": "antiferromagnetic"}, "notes_on_the_results": {"notes": ["The highest energy at which Ba 5p holds most of the states is −10.10 eV, and the next band begins 5.90 eV above that.", "The remaining notes are on the crystal's structure and ground state.", "The ground state's moments on plutonium are the spins alone, without the orbital moments that spin–orbit coupling brings. The real moments on plutonium, and their order, may be quite different, or they may vanish.", "The electrons with a U may settle in several states, and this is the lowest that a search found in this cell."]}, "run_times": {"this_property": ["r²SCAN+U single point with density of states, 2 runs (16 atoms, 100 k-points, 800-point k-mesh for the density of states, spin-polarised): 4.0 min each on 16 vCPUs (Intel Xeon).", "Of these, the runs added for the analysis of the shells (methods run: r²SCAN+U) used 64 vCPU-minutes.", "Of these, the runs added for the analysis of the band edges (methods run: r²SCAN+U) used 63 vCPU-minutes.", "A calculation may also rest on runs that weren't added for it."]}}